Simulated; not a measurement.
{"formula": "SnNb2O6", "space_group": "C2/c", "property": "relaxed structure and ground state", "method": {"name": "PBE+D3", "program": "dft", "in_general": "The crystal is relaxed with density functional theory in a plane-wave PAW code, using PBE+D3, with spin. That is PBE, a GGA functional, with the D3(BJ) correction for dispersion forces. DFT starts from a learned potential's guess (PET-MAD or PET-OMat) where that lies near the starting structure, and from the starting structure too where the guess goes far. A few collinear magnetic orders are tried wherever a moment survives, and the relaxation keeps the starting symmetry unless such an order lowers it. All this is at 0 K, for perfectly ordered crystals, without zero-point energy, spin–orbit coupling or a Hubbard U."}, "structure": {"cell": {"a": 17.176, "b": 4.893, "c": 5.603, "beta": 91.41}, "sites": [["Sn", "4e", 0, 0.2351, 0.25], ["Nb", "8f", 0.1697, 0.2404, 0.675], ["O", "8f", 0.0729, 0.0803, 0.5929], ["O", "8f", 0.1422, 0.462, 0.9256], ["O", "8f", 0.2195, 0.0593, 0.3518]], "relaxed_in": "PBE+D3", "starting_structure": "a measured one from the Crystallography Open Database", "before_relaxation": {"space_group": "C2/c", "cell": {"a": 17.093, "b": 4.877, "c": 5.558, "beta": 90.85}, "sites": [["Sn", "4e", 0, 0.2405, 0.25], ["Nb", "8f", 0.1699, 0.2419, 0.6723], ["O", "8f", 0.0731, 0.0799, 0.5987], ["O", "8f", 0.1426, 0.4581, 0.9308], ["O", "8f", 0.2192, 0.0632, 0.3527]]}}, "values": {"volume_Å3_per_atom": 13.08, "density_g_per_cm3": 5.65, "formation_energy_eV_per_atom": -2.389, "band_gap_eV": 1.85, "least_direct_gap_eV": 1.94, "magnetic_order": "none"}, "measured": ["Measured at an unlisted temperature: a = 17.093 Å, b = 4.877 Å, c = 5.558 Å and β = 90.85° (Ercit and Černý, The Canadian Mineralogist 26, 899, 1988; COD 9004194). The relaxed volume is 1.6% larger. In the measured cell, the relaxed fractional coordinates put every atom within 0.04 Å of its measured place."], "notes_on_the_results": {"notes": ["Relaxed SnNb₂O₆: space group C2/c, 18 atoms in the primitive cell, 13.08 Å³ per atom, 5.65 g/cm³", "Neighbours: Sn has 4 O (2 at 2.19 and 2 at 2.39 Å) [SnO₄, all to one side, with angles of 75, 79, 90 and 143°]. Nb has 6 O at 1.85 to 2.21 Å [NbO₆ octahedron, uneven bonds, angles 76 to 101°]. O1 has 1 Nb at 1.89 Å and 2 Sn at 2.19 and 2.39 Å. O2 has 2 Nb at 1.85 and 2.07 Å (151° apart). O3 has 3 Nb (1 at 1.95, 1 at 2.15 and 1 at 2.21 Å). The shortest Nb–Nb distance is 3.42 Å, Sn–Sn 3.63 Å and Sn–Nb 3.72 Å.", "Formation energy: −2.389 eV per atom, from white Sn (space group I4_1/amd; PBE+D3 puts this form 49 meV per atom lower than grey Sn), bcc Nb (space group Im-3m) and O₂ molecules.", "Magnetism: no moments survive from a start with parallel spins.", "Band gap (PBE+D3): 1.85 eV, indirect, from the zone-boundary point k = (1, 0, 0) to a point near k = (0.97, 0.27, −0.13). The least direct gap is 1.94 eV, at a point near k = (0.99, 0.22, 0.04). Here k is in the reciprocal axes of the conventional cell."]}, "run_times": {"this_calculation": ["PBE+D3 single point, 2 runs (18 atoms): 10 s (36 k-points, spin-polarised) and 15 s (196 k-points) on 4 vCPUs (AMD EPYC).", "PBE+D3 relaxation (18 atoms, 36 k-points, 8 steps): 18 s on 4 vCPUs (Intel Xeon).", "PBE+D3 single point with band energies (18 atoms, 36 k-points, bands at 94 k-points): 6 s on 16 vCPUs (Intel Xeon).", "PBE+D3 single point with band energies (18 atoms, 36 k-points, bands at 38 k-points): 13 s on 4 vCPUs (Intel Xeon).", "s-dftd3, D3 dispersion energies at several volumes (18 atoms): 1 s on 4 vCPUs (Intel Xeon).", "Together these used 5.4 vCPU-minutes."]}}